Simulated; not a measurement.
{"formula": "CsNa2Pb2Br7", "space_group": "I4/mmm", "property": "refractive index and optical absorption", "method": {"name": "r²SCAN+rVV10 by independent particles, moved to HSE06's gap, without excitons, local fields, phonons or spin–orbit coupling", "program": "dft", "known_error": "In our tests on 54 crystals with direct gaps over 1.2 eV, it missed the refractive index measured below the gap by 3% on average, while Abbe numbers were about a quarter too high, and absorption near the edge was often only half the measured."}, "notes": ["If p, d or f levels of Pb form a band edge, spin–orbit coupling mixes them, which can shrink the spread between polarisations.", "The onsets share the error of HSE06's gap. In our tests on ten halides of Tl or Pb, HSE06 without spin–orbit coupling missed the measured gap by 0.3 eV on average, either way.", "If this is a halide perovskite, its gap with the coupling is far too narrow: in our tests by 0.5 eV with germanium, and in static cubic cells by 1.1 to 2.1 with tin and 1.5 with lead.", "Coordinates of k are in the reciprocal axes of the conventional cell.", "The remaining notes are on the crystal's structure and ground state.", "Without spin–orbit coupling, the gap in r²SCAN+rVV10 of a halide of Tl or Pb is typically about 10% too narrow.", "With spin–orbit coupling a gap in r²SCAN+rVV10 is usually too narrow, so it needn't be nearer the real one than the gap without."], "caution": "Some of these results are doubtful; see the notes after them.", "values": {"refractive_index_at_long_wavelengths": 2.06, "electronic_permittivity": 4.23, "refractive_index_at_589_nm": 2.21, "refractive_index_at_589_nm_by_polarisation": {"across c": 2.26, "along c": 2.11}, "birefringence_at_long_wavelengths": 0.069, "birefringence_at_589_nm": 0.145, "abbe_number": null, "onset_of_direct_absorption_at_1_per_μm_eV": 2.61, "onset_above_band_gap_eV": 0.01, "onset_of_direct_absorption_at_10_per_μm_eV": 3.28, "direct_absorption_at_589_nm_per_μm": 0, "efficiency_of_an_ideal_solar_cell_0.5_μm_thick_by_direct_absorption_percent": 10.3}, "structure": {"cell": {"a": 5.938, "c": 23.34}, "sites": [["Cs", "2a", 0, 0, 0], ["Na", "4d", 0, 0.5, 0.25], ["Pb", "4e", 0, 0, 0.3749], ["Br", "2b", 0, 0, 0.5], ["Br", "4e", 0, 0, 0.2455], ["Br", "8g", 0, 0.5, 0.1207]], "relaxed_in": "r²SCAN+rVV10", "starting_structure": "a calculated one from the Alexandria database"}, "ground_state": {"method": "r²SCAN+rVV10", "program": "dft", "energy_above_hull_meV_per_atom": 42, "magnetic_order": "none"}, "notes_on_the_results": {"notes": ["Every transition is moved up by 0.28 eV, which makes the least direct gap 2.60 eV, as in HSE06. That is also its band gap.", "The transition across r²SCAN+rVV10's least direct gap, at the zone-boundary point k = (0.5, 0.5, 0), is allowed: its Kane energy 2|p|²/m is 3.63 eV, as a mean over polarisations (5.4 across c and 0.00 along c). Another strong transition lies only 0.13 eV higher, and isn't counted.", "Some polarisation reaches 1 per μm at 2.60 eV, and at 3.29 eV all of them do, a spread of 0.69 eV. By axis, it is first reached at 2.60 eV across c and 3.29 eV along c.", "Up to 10 eV, the mean ε₂, smoothed by 0.1 eV, has peaks of 5.4 at 5.3 eV and 3.9 at 8.2 eV.", "The mean index rises by 0.2108 from 656 to 486 nm, for an Abbe number of 5.8, which doesn't count, since the crystal absorbs at or near those wavelengths.", "Sunlight (AM1.5G) offers 5.0 mA/cm² above the band gap of 2.60 eV, of which a film 500 nm thick on a mirror, with no reflection at its front, absorbs 4.9. With only the radiative loss of a perfect absorber with that gap, a film's efficiency would be 10.3%.", "Spin–orbit coupling, which is left out, narrows the least direct gap by 1.00 eV, and may move the onsets by as much. The absorption at 589 nm could then be much stronger. A solar cell's efficiency could be far from this one.", "The remaining notes are on the crystal's structure and ground state.", "The crystal's relaxation began in space group Imm2 with 12 atoms in the primitive cell, and ended within 0.03 Å of the higher symmetry of space group I4/mmm."]}, "run_times": {"this_property": ["HSE06 single point with band energies (12 atoms, 25 k-points, bands at 2 k-points): 24 s on 16 vCPUs (Intel Xeon).", "r²SCAN+rVV10 single point with independent-particle optics (12 atoms, 48 k-points, 24-point k-mesh for the optics, 123 bands, k·p interpolation between the k-points): 41 s on 4 vCPUs (AMD EPYC).", "r²SCAN+rVV10 single point with independent-particle optics (12 atoms, 48 k-points, 1 k-point for the optics, 25 empty bands): 35 s on 4 vCPUs (AMD EPYC).", "Together these used 11 vCPU-minutes."]}}